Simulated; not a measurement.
{"material": "NbO on β-Ga₂O₃(100)", "family": "contacts to zinc oxide and gallium oxide", "design": {"semiconductor": "beta-Ga2O3", "face": "(100)", "contact": "NbO"}, "name": "NbO on β-Ga₂O₃(100)", "semiconductor": "beta-Ga2O3", "semiconductor_face": "(100)", "contact": "NbO", "contact_structure": "relaxed from COD 1010410", "contact_space_group": "Pm-3m", "spin": "none, so any magnetic order is left out", "terminating_element": null, "segregated_element": null, "method": "Periodic cells of alternating semiconductor and contact, each with two interfaces and its own orientation of the contact, which takes the strain. The learned potential PET-MAD chose each cell's endings and arrangement. The DFT code then relaxed all but the semiconductor's middle in r²SCAN (PAW, 480 eV). A barrier joins r²SCAN's Fermi level to the bulk's HSE06 band edges through the electrostatic potential in that middle. It and the interface energy are means of the cell's two interfaces. The interface energy is against the bulk semiconductor and the strained contact, whose strain energy is the learned potential's, at the chemical potentials given, which are in the middle of any range that is left free, and against the pure element for any added atoms. That with no reservoir has each cell at the potentials that favour it least, of those that the two crystals allow. A relaxation has settled once its forces are under 0.12 eV/Å and the next step promises under 0.03 eV, or once they are under 0.35 eV/Å and two steps have gained under 0.03 eV.", "check_against_measurements": {"summary": "This method failed its comparison with measurements on such contacts. Against published electron barriers of 28 contacts on ZnO and β-Ga₂O₃, it was 0.57 eV off (root mean square), and 0.28 eV too low on average. The difference between two contacts was 0.75 eV off, which is worse than the 0.25 eV of predicting none, as it makes barriers vary with the metal far more than measured ones do. Compounds and interface energies are unchecked. That comparison came before the search was made to favour stoichiometric faces, and a rerun of most of its cases was still worse than predicting none. The calculated gaps of ZnO and β-Ga₂O₃ are only 2.50 and 4.19 eV, against a measured 3.35 (as quoted in Allen's thesis, University of Canterbury, 2008) and 4.88 (as quoted by Mock et al., Physical Review B 96, 245205, 2017), so hole barriers are probably too low. So these values are this method's, and aren't known to be a real contact's.", "properties": {}}, "notes": ["every interface is clean and at 0 K; the search lets the outer 3 to 4 Å of each crystal mix, which for a reactive metal can take up most or all of the contact, as that may be only 11 Å thick", "the search is short and can miss the lowest arrangement, and the barriers have no image lowering or band bending", "the k-mesh is shifted to leave out the zone's centre, so states at a band's very edge aren't sampled; a negative barrier means that the Fermi level lies in the band, and its size is rough"], "caution": "Some of these results are doubtful; see the notes after them.", "electron_barrier_eV": 0.47, "hole_barrier_eV": 3.72, "hse06_band_gap_eV": 4.19, "interface_energy_J_per_m2": -2.04, "interface_energy_with_no_reservoir_J_per_m2": 1.52, "values_are": "means over the cells", "cells_without_a_result": 0, "barrier_standard_error_eV": 0.6, "barrier_standard_error_is": "from the difference between a cell's two interfaces", "chemical_potentials_against_the_elements_eV": {"Ga": -2.61, "O": -1.74, "Nb": -2.7}, "cells": [{"contact_face": "(100)", "contact_strains_percent": [1.9, -2.6], "area_angstrom2": 35.3, "formula": "Ga30Nb20O74", "electron_barrier_eV": 0.47, "hole_barrier_eV": 3.72, "interface_energy_J_per_m2": -2.04, "rough_electron_barriers_at_the_semiconductors_upper_and_lower_faces_from_the_field_in_its_middle_eV": [-0.13, 1.07], "k_mesh": [6, 4, 1], "largest_force_eV_per_angstrom": 0.083, "relaxation_settled": true, "thickest_mixed_layer_angstrom": 1.0, "contact_atoms": 42, "contact_atoms_over_3.6_angstrom_from_the_semiconductors": 30, "structure_from_the_learned_potential": {"lattice_angstrom": [[0.0, 5.808, 0.0], [-6.077, 0.0, 0.0], [3.056, -1.754, 39.957]], "species": ["O", "O", "Nb", "Nb", "Nb", "Nb", "O", "O", "O", "O", "O", "O", "O", "Nb", "O", "Nb", "Ga", "O", "O", "O", "O", "Ga", "Ga", "Ga", "Ga", "O", "O", "O", "O", "O", "O", "O", "O", "Ga", "Ga", "Ga", "Ga", "O", "O", "O", "O", "Ga", "Ga", "Ga", "Ga", "O", "O", "O", "O", "O", "O", "O", "O", "Ga", "Ga", "Ga", "Ga", "O", "O", "O", "O", "Ga", "Ga", "Ga", "Ga", "O", "O", "O", "O", "O", "O", "O", "O", "Ga", "Ga", "Ga", "Ga", "O", "O", "O", "O", "Ga", "Ga", "Ga", "Ga", "O", "O", "O", "O", "O", "O", "O", "O", "Ga", "Nb", "Nb", "O", "O", "O", "O", "Nb", "O", "O", "Nb", "Nb", "Nb", "O", "O", "O", "O", "Nb", "Nb", "Nb", "Nb", "Nb", "Nb", "O", "O", "O", "O", "O", "O", "Nb", "Nb"], "cartesian_positions_angstrom": [[-1.501, 2.951, -15.016], [-4.532, 0.048, -15.103], [-6.081, 1.451, -14.576], [-6.048, 4.404, -14.578], [-3.024, 4.434, -14.506], [-3.059, 1.536, -14.504], [-6.171, 0.026, -13.276], [-3.218, 2.985, -13.259], [-5.957, 2.937, -13.154], [-2.911, 0.078, -13.242], [-1.335, 1.557, -11.162], [-1.328, 4.34, -11.124], [-4.642, 1.541, -11.077], [-5.834, 2.941, -11.14], [-4.647, 4.342, -11.046], [-1.534, 0.056, -10.186], [-4.577, 0.047, -10.095], [-3.076, 0.026, -9.059], [-0.033, 0.077, -9.035], [-6.048, 2.907, -9.024], [-3.011, 2.833, -8.896], [-1.516, 2.92, -7.935], [-4.504, 2.916, -7.929], [-3.046, 5.737, -7.024], [0.001, 5.751, -6.992], [-4.575, 4.544, -7.04], [-1.504, 4.554, -7.056], [-4.576, 1.328, -6.898], [-1.491, 1.33, -6.901], [-3.036, 0.149, -5.06], [0.0, 0.154, -5.037], [-3.038, 2.77, -4.931], [0.0, 2.77, -4.931], [-1.519, 1.561, -4.864], [-4.557, 1.561, -4.864], [-3.038, 4.38, -4.054], [0.0, 4.38, -4.054], [-1.519, 4.423, -3.02], [-4.557, 4.423, -3.02], [-1.519, 1.426, -2.931], [-4.557, 1.426, -2.931], [0.0, 1.469, -1.897], [-3.038, 1.469, -1.897], [-1.519, 4.288, -1.087], [-4.557, 4.288, -1.087], [0.0, 3.079, -1.02], [-3.038, 3.079, -1.02], [0.0, 5.69, -0.913], [-3.038, 5.69, -0.913], [-1.519, 4.504, 0.913], [-4.557, 4.504, 0.913], [-1.519, 1.308, 1.02], [-4.557, 1.308, 1.02], [0.0, 0.099, 1.087], [-3.038, 0.099, 1.087], [-1.519, 2.918, 1.897], [-4.557, 2.918, 1.897], [0.0, 2.961, 2.931], [-3.038, 2.961, 2.931], [0.0, 5.772, 3.02], [-3.038, 5.772, 3.02], [-4.557, 0.006, 4.054], [-1.519, 0.006, 4.054], [0.0, 2.826, 4.864], [-3.038, 2.826, 4.864], [-4.557, 1.616, 4.931], [-1.519, 1.616, 4.931], [-4.559, 4.236, 5.067], [-1.517, 4.236, 5.067], [-3.038, 3.045, 6.893], [-0.0, 3.045, 6.9], [-3.039, 5.654, 7.013], [-0.001, 5.653, 7.031], [-1.522, 4.446, 7.035], [-4.557, 4.446, 7.035], [-3.037, 1.463, 7.851], [0.001, 1.466, 7.863], [-1.522, 1.5, 8.927], [-4.554, 1.499, 8.926], [-1.529, 4.309, 8.999], [-4.548, 4.308, 8.998], [0.0, 4.338, 9.978], [-3.039, 4.369, 10.032], [-1.598, 1.465, 10.831], [-4.481, 1.466, 10.831], [-3.039, 0.165, 10.956], [-0.0, 0.103, 10.976], [0.001, 2.758, 11.016], [-3.04, 2.831, 11.117], [-1.34, 1.41, 12.843], [-4.733, 1.409, 12.854], [-4.77, 4.3, 12.897], [-1.315, 4.301, 12.899], [-0.004, 2.869, 13.025], [-6.073, 0.102, 13.171], [-3.04, 3.984, 13.673], [-2.976, 2.64, 14.892], [-3.059, 5.332, 14.9], [-6.028, 2.8, 14.932], [-0.056, 5.718, 14.996], [-6.055, 2.668, 16.757], [-4.537, 1.193, 16.861], [-1.517, 4.108, 16.927], [-2.975, 2.585, 16.891], [-3.012, 5.577, 16.907], [-0.033, 5.592, 16.933], [-3.017, 5.558, 19.029], [-6.068, 2.652, 19.025], [0.023, 5.569, 19.072], [-3.015, 2.652, 19.03], [-1.491, 1.212, 18.841], [-4.551, 4.092, 19.008], [-3.083, 5.489, 21.133], [0.088, 2.71, 21.147], [-5.991, 5.499, 21.159], [-3.074, 2.706, 21.134], [-1.495, 4.102, 21.08], [-4.534, 1.199, 21.077], [-3.004, 5.557, 23.206], [-6.043, 2.64, 23.231], [0.041, 5.569, 23.24], [-3.004, 2.635, 23.206], [-1.482, 1.196, 23.266], [-4.526, 4.098, 23.185]]}, "structure_relaxed_in_r2scan": {"lattice_angstrom": [[0.0, 5.808, 0.0], [-6.077, 0.0, 0.0], [3.054, -1.62, 40.184]], "species": ["O", "O", "Nb", "Nb", "Nb", "Nb", "O", "O", "O", "O", "O", "O", "O", "Nb", "O", "Nb", "Ga", "O", "O", "O", "O", "Ga", "Ga", "Ga", "Ga", "O", "O", "O", "O", "O", "O", "O", "O", "Ga", "Ga", "Ga", "Ga", "O", "O", "O", "O", "Ga", "Ga", "Ga", "Ga", "O", "O", "O", "O", "O", "O", "O", "O", "Ga", "Ga", "Ga", "Ga", "O", "O", "O", "O", "Ga", "Ga", "Ga", "Ga", "O", "O", "O", "O", "O", "O", "O", "O", "Ga", "Ga", "Ga", "Ga", "O", "O", "O", "O", "Ga", "Ga", "Ga", "Ga", "O", "O", "O", "O", "O", "O", "O", "O", "Ga", "Nb", "Nb", "O", "O", "O", "O", "Nb", "O", "O", "Nb", "Nb", "Nb", "O", "O", "O", "O", "Nb", "Nb", "Nb", "Nb", "Nb", "Nb", "O", "O", "O", "O", "O", "O", "Nb", "Nb"], "cartesian_positions_angstrom": [[-1.486, 2.934, -15.115], [-4.491, 0.034, -15.266], [-6.066, 1.439, -14.758], [-6.058, 4.434, -14.76], [-3.033, 4.395, -14.693], [-3.044, 1.479, -14.679], [-6.131, 0.035, -13.404], [-3.284, 2.941, -13.458], [-6.002, 2.945, -13.2], [-2.853, 0.028, -13.431], [-1.354, 1.54, -11.143], [-1.342, 4.342, -11.108], [-4.688, 1.524, -11.07], [-5.861, 2.933, -11.284], [-4.684, 4.334, -11.038], [-1.519, 0.047, -10.155], [-4.58, 0.036, -10.08], [-3.079, 0.031, -9.038], [-0.018, 0.066, -8.994], [-6.063, 2.906, -8.998], [-3.013, 2.86, -8.878], [-1.509, 2.927, -7.933], [-4.53, 2.923, -7.95], [-3.049, 5.737, -7.014], [0.003, 5.75, -6.984], [-4.573, 4.542, -7.005], [-1.509, 4.554, -7.012], [-4.573, 1.329, -6.878], [-1.498, 1.332, -6.875], [-3.038, 0.157, -5.028], [0.001, 0.162, -5.006], [-3.038, 2.77, -4.931], [0.0, 2.77, -4.931], [-1.519, 1.561, -4.864], [-4.557, 1.561, -4.864], [-3.038, 4.38, -4.054], [0.0, 4.38, -4.054], [-1.519, 4.423, -3.02], [-4.557, 4.423, -3.02], [-1.519, 1.426, -2.931], [-4.557, 1.426, -2.931], [0.0, 1.469, -1.897], [-3.038, 1.469, -1.897], [-1.519, 4.288, -1.087], [-4.557, 4.288, -1.087], [0.0, 3.079, -1.02], [-3.038, 3.079, -1.02], [0.0, 5.69, -0.913], [-3.038, 5.69, -0.913], [-1.519, 4.504, 0.913], [-4.557, 4.504, 0.913], [-1.519, 1.308, 1.02], [-4.557, 1.308, 1.02], [0.0, 0.099, 1.087], [-3.038, 0.099, 1.087], [-1.519, 2.918, 1.897], [-4.557, 2.918, 1.897], [0.0, 2.961, 2.931], [-3.038, 2.961, 2.931], [0.0, 5.772, 3.02], [-3.038, 5.772, 3.02], [-4.557, 0.006, 4.054], [-1.519, 0.006, 4.054], [0.0, 2.826, 4.864], [-3.038, 2.826, 4.864], [-4.557, 1.616, 4.931], [-1.519, 1.616, 4.931], [-4.555, 4.229, 5.046], [-1.522, 4.229, 5.045], [-3.038, 3.043, 6.873], [-0.0, 3.046, 6.875], [-3.038, 5.661, 6.972], [-0.001, 5.656, 6.982], [-1.522, 4.449, 7.034], [-4.555, 4.45, 7.034], [-3.038, 1.458, 7.859], [-0.002, 1.46, 7.857], [-1.517, 1.489, 8.902], [-4.56, 1.488, 8.899], [-1.519, 4.314, 8.969], [-4.558, 4.315, 8.969], [0.0, 4.341, 9.983], [-3.038, 4.343, 10.011], [-1.588, 1.446, 10.841], [-4.488, 1.445, 10.834], [-3.039, 0.142, 10.914], [-0.003, 0.117, 10.944], [0.005, 2.768, 10.998], [-3.038, 2.782, 11.009], [-1.337, 1.425, 12.822], [-4.74, 1.404, 12.819], [-4.756, 4.314, 12.894], [-1.308, 4.326, 12.906], [-0.004, 2.874, 13.032], [-6.074, 0.094, 13.225], [-3.044, 4.117, 13.764], [-2.966, 2.772, 14.961], [-3.079, 5.478, 14.966], [-6.004, 2.851, 14.932], [-0.024, 5.78, 15.041], [-6.031, 2.786, 16.767], [-4.506, 1.3, 16.924], [-1.502, 4.221, 16.948], [-2.975, 2.713, 16.982], [-3.018, 5.658, 16.973], [0.002, 5.688, 16.996], [-2.996, 5.66, 19.096], [-6.044, 2.764, 19.049], [0.037, 5.68, 19.115], [-3.007, 2.764, 19.1], [-1.487, 1.332, 18.979], [-4.534, 4.206, 18.975], [-2.994, 5.668, 21.225], [0.047, 2.77, 21.185], [-6.033, 5.678, 21.204], [-2.978, 2.753, 21.221], [-1.476, 4.221, 21.145], [-4.51, 1.315, 21.152], [-2.992, 5.685, 23.296], [-6.009, 2.758, 23.296], [0.059, 5.684, 23.306], [-2.999, 2.753, 23.297], [-1.46, 1.319, 23.26], [-4.515, 4.224, 23.325]]}}], "notes_on_the_results": {"notes": ["at electron barriers under 0.31 eV the Fermi level is inside r²SCAN's own conduction band, whose electrons may hold the barrier up", "a negative interface energy may mean that the two crystals gain by reacting, or may come from where a free chemical potential was put in its range. The barrier is that of the arrangements found, and another search could give a different one", "the search could add or remove atoms at the chemical potentials given, as if from a reservoir, and the interface energy includes what that gained; had the two crystals been their only source, with pure elements left over, the same cells would give 1.52 J/m², or less if those elements reacted in turn", "the valence edge is the highest level on the k-mesh, without spin–orbit coupling, so the gap and the hole barrier may be a little over this method's converged values"]}, "run_times": ["structure search with the learned potential PET-MAD (124 atoms): 673 s on 16 vCPUs (AMD EPYC).", "r²SCAN relaxation (124 atoms): 188 s on 16 vCPUs (AMD EPYC).", "r²SCAN single point (124 atoms): 312 s on 16 vCPUs (AMD EPYC)."]}